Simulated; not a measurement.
{"formula": "YPd4As2", "space_group": "Cmmm", "property": "plasma frequency and Fermi velocity", "method": {"name": "r²SCAN", "program": "The DFT code and BoltzTraP2 26.3.1", "known_error": "In our tests on 28 metals, its plasma frequencies missed the measured ones by 13% in the median and were mostly too high, most of all in the magnets Fe and FeSn, at 1.7 and 2.6 times the measured."}, "notes": ["BoltzTraP2 interpolated the bands from 1782 irreducible k-points. The sums over the Fermi surface are at 300 K, without spin–orbit coupling. The plasma frequency is Drude's, unscreened. All electrons are taken to have one mean free path λ, which isn't calculated. Correlations that make electrons heavier are left out."], "caution": "The crystal's structure or ground state is in some doubt; see the notes after the results.", "values": {"plasma_frequency_eV": 4.48, "rms_fermi_velocity_1e5_m_per_s": 5.95, "resistivity_times_mean_free_path_1e-16_ohm_m2": 15.4, "lowest_plasma_frequency_eV": 4.41, "highest_plasma_frequency_eV": 4.63, "resistivity_times_mean_free_path_along_best_axis_1e-16_ohm_m2": 13.9, "resistivity_times_mean_free_path_along_worst_axis_1e-16_ohm_m2": 17.4}, "structure": {"cell": {"a": 4.306, "b": 13.101, "c": 4.35}, "sites": [["Y", "2a", 0, 0, 0], ["Pd", "4i", 0, 0.3235, 0], ["Pd", "4j", 0, 0.1785, 0.5], ["As", "4j", 0, 0.4062, 0.5]], "relaxed_in": "r²SCAN", "starting_structure": "a calculated one from the Alexandria database"}, "ground_state": {"method": "r²SCAN", "program": "dft", "energy_above_hull_meV_per_atom": 80, "magnetic_order": "none"}, "notes_on_the_results": {"notes": ["The plasma frequency is 4.63 eV along a, 4.41 along b and 4.41 along c, with a root mean square of 4.48. On their own k-mesh, these sums have 0.38 states per eV and atom at the Fermi level.", "The resistivity times λ is 13.9 × 10⁻¹⁶ Ω m² along a, 15.3 along c and 17.4 along b, with a harmonic mean of 15.4.", "The remaining notes are on the crystal's structure and ground state.", "Another structure of this formula, one built by analogy with a form of YNi₄As₂, in space group P4_2/mnm, lies 71 meV per atom below the crystal."]}, "run_times": {"this_property": ["r²SCAN single point with band energies (7 atoms, 378 k-points, bands at 116 k-points): 32 s on 4 vCPUs (Intel Xeon).", "r²SCAN single point with band energies, 7 runs (7 atoms, 378 k-points): from 9 s (bands at 320 k-points) to 22 s (bands at 891 k-points) on 16 vCPUs, summing to 92 s.", "BoltzTraP2, band interpolation and Boltzmann transport, 4 runs (7 atoms, 5 bands): from 8 s (688 irreducible k-points) to 20 s (1,782 irreducible k-points) on 4 vCPUs (AMD EPYC), summing to 48 s.", "Together these used 30 vCPU-minutes."]}}